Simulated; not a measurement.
{"formula": "PdZn3", "space_group": "Pmmn", "property": "orbital make-up of the electronic states", "method": {"name": "r²SCAN, with Löwdin's projections of the states", "program": "our DFT code", "known_error": "In our tests on 61 crystals, our DFT code and VASP agreed within 0.05 eV on a centre and 1 point on a share nine times in ten, but another choice of orbitals often changes a share by 10 to 60% of itself, and typically moves a centre by 0.1 eV, or by 0.3 for an early metal's d and 0.7 for a metal's p."}, "notes": ["Our DFT code projects the states on free atoms' orbitals, made orthogonal by Löwdin's method, and our own script averages over energy, so counts and shares are approximate.", "A shell's centre is the mean energy of the middle 80% of its filled states, over all its element's atoms, and its marks are the means around their 10% and 90% points. Its count includes its share of the bonds, so a formally empty shell has one too.", "In our tests against measurement (in arXiv:1505.05245 and arXiv:2007.11150), r²SCAN put the d states of Zn and Cd 1.6 to 3.2 eV too high.", "Energies are from the Fermi level, and states are counted down to −12 eV, or −17 for Zn 3d. A shell may have gaps between its marks, so its centre is a mean and needn't be a level. Weight in a distant band can pull a mark far out, and the centre too.", "Densities of states are of both spins, and are converged to about 5%, except beside narrow peaks and in dips. Those at the Fermi level are averaged over about 0.1 eV, so beside a steep edge they take in its tail."], "caution": "Some of these results are doubtful; see the notes after them.", "structure": {"origin_choice": 2, "cell": {"a": 4.339, "b": 5.298, "c": 4.827}, "sites": [["Pd", "2a", 0.25, 0.25, 0.1576], ["Zn", "2b", 0.25, 0.75, 0.155], ["Zn", "4e", 0.25, 0.0028, 0.6582]], "relaxed_in": "r²SCAN", "starting_structure": "a calculated one from the Open Quantum Materials Database"}, "values": {"filled_shells": {"Pd 4d": {"electrons_per_atom": 9.6, "centre_eV": -3.54, "lower_mark_eV": -5.7, "upper_mark_eV": -2.3}, "Zn 3d": {"electrons_per_atom": 10.0, "centre_eV": -7.74, "lower_mark_eV": -8.4, "upper_mark_eV": -7.1}}, "states_at_the_fermi_level_per_eV_per_atom": 0.24, "mean_states_per_eV_per_atom_in_ranges_from_the_fermi_level": {"−1.5 to 0 eV": 0.31, "−0.3 to 0 eV": 0.27, "0 to 0.3 eV": 0.25, "0 to 1.5 eV": 0.23}, "shares_at_the_fermi_level_percent": {"Pd 4d": 16, "Zn 3d": 2, "the rest": 83}, "states_at_the_fermi_level_per_eV_per_atom_of_its_element": {"Pd 4d": 0.15, "Zn 3d": 0.006}}, "ground_state": {"method": "r²SCAN", "program": "our DFT code", "energy_above_hull_meV_per_atom": 12, "magnetic_order": "none"}, "notes_on_the_results": {"notes": ["Within 1.5 eV of the Fermi level the density of states, per eV and atom and averaged over about 0.1 eV, is highest (0.35) at −1.10 eV. Within 1.5 eV of the Fermi level it is lowest (0.21) at +0.75 eV.", "The rest of the states lies in shells that aren't named, such as most elements' outer s, or in no orbital, as between the atoms. At the Fermi level it is so large that the named shells are a poor description. Most metals' empty p shells aren't projected on, so their neighbours' counts and shares take in part of that weight.", "The remaining notes are on the crystal's structure and ground state.", "The crystal lies 12 meV per atom above another structure of this formula, one from the Materials Project in space group I4/mmm."]}, "run_times": {"this_property": ["Our DFT code, r²SCAN single point with density of states (8 atoms, 448 k-points, 2,730-point k-mesh for the density of states): 28 s on 16 vCPUs (Intel Xeon)."]}}